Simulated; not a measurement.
{"formula": "SrAu2Sn2", "space_group": "I4/mmm", "property": "orbital make-up of the electronic states", "method": {"name": "r²SCAN, with Löwdin's projections of the states", "program": "our DFT code", "known_error": "In our tests on 61 crystals, our DFT code and VASP agreed within 0.05 eV on a centre and 1 point on a share nine times in ten, but another choice of orbitals often changes a share by 10 to 60% of itself, and typically moves a centre by 0.1 eV, or by 0.3 for an early metal's d and 0.7 for a metal's p."}, "notes": ["Our DFT code projects the states on free atoms' orbitals, made orthogonal by Löwdin's method, and our own script averages over energy, so counts and shares are approximate.", "A shell's centre is the mean energy of the middle 80% of its filled states, over all its element's atoms, and its marks are the means around their 10% and 90% points. Its count includes its share of the bonds, so a formally empty shell has one too.", "Energies are from the Fermi level, and states are counted down to −12 eV, or −17 for Sn 5s and Sn 5p. A shell may have gaps between its marks, so its centre is a mean and needn't be a level. Weight in a distant band can pull a mark far out, and the centre too.", "Densities of states are of both spins, and are converged to about 5%, except beside narrow peaks and in dips. Those at the Fermi level are averaged over about 0.1 eV, so beside a steep edge they take in its tail.", "The rest of the states lies in shells that aren't named, such as most elements' outer s, or in no orbital, as between the atoms. Most metals' empty p shells aren't projected on, so their neighbours' counts and shares take in part of that weight.", "The empty d shell of Sr is projected on for the shares, and not for the counts.", "The d shell of Sr is wide enough to take in part of the neighbours' states, so its weight at the Fermi level can be too high.", "These states are calculated without spin–orbit coupling, which would split Au 5d and Sn 5p."], "caution": "The crystal's structure or ground state is in some doubt; see the notes after the results.", "structure": {"cell": {"a": 4.613, "c": 11.92}, "sites": [["Sr", "2a", 0, 0, 0], ["Au", "4e", 0, 0, 0.3859], ["Sn", "4d", 0, 0.5, 0.25]], "relaxed_in": "r²SCAN", "starting_structure": "a calculated one from the Alexandria database"}, "values": {"filled_shells": {"Au 5d": {"electrons_per_atom": 9.7, "centre_eV": -4.84, "lower_mark_eV": -5.9, "upper_mark_eV": -3.3}, "Sn 5s": {"electrons_per_atom": 1.6, "centre_eV": -7.21, "lower_mark_eV": -10.2, "upper_mark_eV": -1.9}, "Sn 5p": {"electrons_per_atom": 2.9, "centre_eV": -3.26, "lower_mark_eV": -7.3, "upper_mark_eV": -0.5}}, "states_at_the_fermi_level_per_eV_per_atom": 0.39, "mean_states_per_eV_per_atom_in_ranges_from_the_fermi_level": {"−1.5 to 0 eV": 0.46, "−0.3 to 0 eV": 0.43, "0 to 0.3 eV": 0.39, "0 to 1.5 eV": 0.32}, "shares_at_the_fermi_level_percent": {"Sn 5p": 46, "Sr 4d": 18, "Au 5d": 10, "Sn 5s": 9, "the rest": 18}, "states_at_the_fermi_level_per_eV_per_atom_of_its_element": {"Sr 4d": 0.35, "Au 5d": 0.1, "Sn 5s": 0.085, "Sn 5p": 0.45}}, "ground_state": {"method": "r²SCAN", "program": "our DFT code", "energy_above_hull_meV_per_atom": 48, "magnetic_order": "none"}, "notes_on_the_results": {"notes": ["Within 1.5 eV of the Fermi level the density of states, per eV and atom and averaged over about 0.1 eV, is highest (0.57) at −0.95 eV. Within 1.5 eV of the Fermi level it is lowest (0.21) at +1.00 eV.", "The remaining notes are on the crystal's structure and ground state.", "The crystal lies 48 meV per atom above another structure of this formula, one from the Materials Project in space group P4/nmm."]}, "run_times": {"this_property": ["Our DFT code, r²SCAN single point with density of states, 2 runs (5 atoms, 8×8×8 k-mesh, 15×15×15 k-mesh for the density of states): 19 to 51 s each on 4 vCPUs.", "Of these, the runs added for the analysis of the shells (methods run: r²SCAN) used 3.4 vCPU-minutes.", "Of these, the runs added for the analysis of the Fermi level (methods run: r²SCAN) used 76 vCPU-seconds.", "A calculation may also rest on runs that weren't added for it."]}}